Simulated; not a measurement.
{"formula": "ZrPd8Ga2", "space_group": "C2/m", "property": "relaxed structure and formation energy", "method": {"name": "r²SCAN", "program": "dft", "known_error": "On alloys and other crystals with few anions or none in our tests, it missed measured formation enthalpies by 0.05 eV per atom and volumes by 1.5% on average. Its competing phases and elements may have used any of our builds. Put on one zero, their energies agreed within 0.13 meV per atom in nine of ten, but about one magnetic run in fifty ended in another state."}, "notes": ["A learned potential took the relaxation's first steps, and DFT finished it. No distortion of lower symmetry was looked for, except any that an order of spins or orbitals brings, so the crystal may be unstable against one.", "The hull is built from a list of measured and predicted phases of these elements, in the same method. Most of those were relaxed by a learned potential and then loosely by DFT, which in a few left the potential's cell as it was.", "In our tests the cohesive energies of 22 transition metals missed by 0.4 eV per atom on average, and a compound carries its elements' errors in proportion.", "The states at the Fermi level are averaged over about 0.1 eV.", "A label such as Pd1 counts that element's sites, in the structure's order.", "The formation energy is relative to ω-Zr (lower in r²SCAN than its usual form), fcc Pd (ferromagnetic in r²SCAN, unlike the real metal; the moments lower that metal by about 10 meV per Pd atom) and α-Ga.", "Our list of phases has no other structure of this formula, so none was compared."], "values": {"formation_energy_eV_per_atom": -0.602, "energy_above_hull_meV_per_atom": 75, "cohesive_energy_eV_per_atom": 4.62, "band_gap_eV": 0.0, "states_at_fermi_level_per_eV_per_atom": 0.45, "unenhanced_sommerfeld_coefficient_mJ_per_K2_per_mol_of_atoms": 1.05, "density_g_per_cm3": 10.68, "volume_Å3_per_atom": 15.3, "magnetic_order": "none", "dimensions_of_bonding": 3, "is_polar": false, "nearest_neighbours_Å": {"Pd–Ga": 2.48, "Zr–Pd": 2.68}, "neighbours": {"Zr": "12 Pd at 2.68 to 2.91 Å [cuboctahedron]", "Pd1": "3 Ga (2 at 2.54 and 1 at 2.93 Å), 9 Pd at 2.76 to 3.17 Å and 1 Zr at 2.79 Å", "Pd2": "3 Ga (1 at 2.48 and 2 at 2.83 Å), 1 Zr at 2.68 Å and 8 Pd at 2.74 to 2.87 Å [cuboctahedron]", "Pd3": "3 Ga (1 at 2.63 and 2 at 2.67 Å), 8 Pd at 2.81 to 3.13 Å and 2 Zr at 2.91 Å", "Pd4": "1 Ga at 2.60 Å, 9 Pd at 2.73 to 3.03 Å and 2 Zr at 2.86 Å", "Ga": "10 Pd at 2.48 to 2.93 Å"}, "shortest_distances_of_other_pairs_Å": {"Ga–Ga": 3.37, "Zr–Ga": 3.75}, "lowest_mixture_of_other_formulas": [{"formula": "ZrPd6Ga", "space_group": "P4/mmm", "share_of_atoms": 0.727, "formation_energy_eV_per_atom": -0.689, "structure_is_from": "Alexandria"}, {"formula": "Pd2Ga", "space_group": "Pnma", "share_of_atoms": 0.273, "formation_energy_eV_per_atom": -0.645, "structure_is_from": "the Materials Project"}], "energy_above_that_mixture_meV_per_atom": 75}, "structure": {"cell": {"a": 13.866, "b": 4.091, "c": 6.423, "beta": 112.48}, "sites": [["Zr", "2a", 0, 0, 0], ["Pd", "4i", 0.1075, 0, 0.4673], ["Pd", "4i", 0.1789, 0, 0.9309], ["Pd", "4i", 0.3453, 0, 0.7783], ["Pd", "4i", 0.4619, 0, 0.2703], ["Ga", "4i", 0.2887, 0, 0.3388]], "relaxed_in": "r²SCAN", "before_relaxation": {"source": "a calculated one from the Alexandria database", "space_group": "C2/m", "cell": {"a": 13.99, "b": 4.123, "c": 6.493, "beta": 112.47}, "sites": [["Zr", "2a", 0, 0, 0], ["Pd", "4i", 0.1074, 0, 0.4672], ["Pd", "4i", 0.1789, 0, 0.9297], ["Pd", "4i", 0.3462, 0, 0.7805], ["Pd", "4i", 0.462, 0, 0.2705], ["Ga", "4i", 0.2881, 0, 0.3385]]}}, "notes_on_the_results": {"notes": ["No lower state came from starting with parallel spins."]}, "run_times": {"relaxation_and_ground_state": ["The learned potential PET-MAD, first guess at the structure, which DFT may not use (11 atoms): 10 s on 4 vCPUs (AMD EPYC).", "r²SCAN single point, 2 runs (11 atoms): 17 s (192 k-points, light settings) and 20 s (60 k-points, spin-polarised) on 4 vCPUs (Intel Xeon).", "r²SCAN single point, 3 runs (11 atoms): from 7 s to 13 s (both of those: 192 k-points, spin-polarised, light settings) on 16 vCPUs, summing to 28 s.", "r²SCAN relaxation, 2 runs (11 atoms): 13 s (560 k-points, 4 steps) and 16 s (243 k-points, 6 steps) on 16 vCPUs.", "r²SCAN single point with band energies (11 atoms, 288 k-points, bands at 348 k-points): 10 s on 16 vCPUs (AMD EPYC).", "Together these used 21 vCPU-minutes."]}}